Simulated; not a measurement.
{"formula": "NbVF6", "space_group": "Fm-3m", "property": "dielectric response", "method": {"name": "r²SCAN+U (U = 1 eV on V) finite displacements for the vibrations and the Born charges, by forces and Berry phases, and HSE06 perturbation theory for the electronic permittivity, at 0 K, in its magnetic order and averaged over that order's domains", "program": "dft", "known_error": "In our tests of this method on magnetic insulators in which HSE06 gave a value, most of them with a U, the electronic permittivity was typically 5% from the measured one (12 crystals, whose mean errors reached 10%), and the static one typically 7% (15, many measured at room temperature, whose mean errors reached 21%), but no tested crystal had a moment on a 4d or 5d metal."}, "notes": ["Perturbation theory here doesn't take r²SCAN with spin, so the electronic permittivity is HSE06's, on the same structure.", "The indices and the reflectance, at normal incidence, hold well below the gap and above the vibrations, and the polarisability is by Clausius and Mossotti's relation.", "Tensors have x along a and y in the plane of a and b, and a Born tensor is that of the atom at its site's listed position, with a row for each direction of the field.", "The listed frequencies are harmonic, at Γ and transverse, with each degenerate set given once, and a negative one is imaginary. Stability away from Γ wasn't calculated.", "The remaining notes are on the crystal's structure and ground state.", "r²SCAN+U can choose the wrong magnetic order, or give one to a crystal that really has none."], "caution": "Some of these results are doubtful; see the notes after them.", "structure": {"cell": {"a": 8.072}, "sites": [["Nb", "4a", 0, 0, 0], ["V", "4b", 0.5, 0.5, 0.5], ["F", "24e", 0.2462, 0, 0]], "relaxed_in": "r²SCAN+U (U = 1 eV on V)", "starting_structure": "a calculated one from the Materials Cloud three-dimensional crystals database, as copied in the data set Massive Atomic Diversity"}, "values": {"static_permittivity": 4.66, "electronic_permittivity": 2.69, "ionic_permittivity": 1.97, "refractive_index": 1.64, "principal_refractive_indices": [1.641, 1.641, 1.641], "birefringence": 0.0, "reflectance_below_the_gap": 0.059, "electronic_polarisability_Å3_per_formula_unit": 11.3, "static_permittivity_tensor": [[4.66, 0, 0], [0, 4.66, 0], [0, 0, 4.66]], "electronic_permittivity_tensor": [[2.69, 0, 0], [0, 2.69, 0], [0, 0, 2.69]], "born_charges_e": [{"site": "Nb", "mean": 5.07}, {"site": "V", "mean": 1.94}, {"site": "F", "mean": -1.17, "tensor": [[-2.49, 0, 0], [0, -0.51, 0], [0, 0, -0.51]]}], "infrared_active_frequencies_cm-1": [233, 319, 539], "permittivity_that_each_adds": [0.74, 0.0, 1.22], "other_optical_frequencies_cm-1": [-20, 157, 176, 546, 603], "highest_polar_longitudinal_frequency_cm-1": 654}, "ground_state": {"method": "r²SCAN+U", "program": "dft", "energy_above_hull_meV_per_atom": 11, "magnetic_order": "antiferromagnetic"}, "notes_on_the_results": {"notes": ["Of the 1.97 that the ions add to the mean permittivity, 1.22 comes from the vibration at 539 cm⁻¹ (kinetic energy 80% F and 17% Nb) and 0.74 from that at 233 cm⁻¹ (75% F and 17% Nb).", "The lowest optical vibration's kinetic energy is 100% F, and the highest one's 100% F.", "The lowest frequency is too near zero to tell whether the crystal would distort, since for such a vibration a real one under 29 cm⁻¹ can't be told from an imaginary one.", "Where the gap without exact exchange is narrow or closed, as it is here, HSE06's electronic permittivity can be far off.", "Whether it has a gap depends on its magnetic state, since it is a metal in at least one other that was tried.", "The structure's symmetry forbids piezoelectricity.", "For comparison, the crystal was relaxed again and calculated wholly in PBEsol, with a U of 3.5 eV on Nb and 2.4 eV on V. Its volume there is 0.4% larger. That gives a mean electronic permittivity of 3.05 and a static one of 5.14, with the lowest vibration at 3 cm⁻¹. That relaxation, and any run in PBEsol with phonons or Berry phases, count in this record's times, but not in its values.", "The remaining notes are on the crystal's structure and ground state.", "Another structure of this formula, one from the Materials Project in space group R-3, lies 5 meV per atom below the crystal.", "In its magnetic order, a distortion strains the crystal by up to 0.7% and shifts atoms by up to 0.03 Å, which is averaged out in the structure that is given.", "The crystal has moments on Nb, which has no U, and in our tests on such compounds the gap in r²SCAN+U was typically a third of HSE06's."]}, "run_times": {"this_property": ["r²SCAN+U finite-difference Γ-point phonons with their ground state (16 atoms, 150 k-points, spin-polarised): 13 min on 16 vCPUs (AMD EPYC).", "r²SCAN+U single point with Berry-phase polarisation, 11 runs (16 atoms, 245 k-points, spin-polarised): 64 s to 3.6 min each on 16 vCPUs, summing to 19 min.", "HSE06 single point (16 atoms, 36 k-points, spin-polarised): 38 s on 16 vCPUs (AMD EPYC).", "HSE06 DFPT permittivity and Born charges with their ground state (16 atoms, 36 k-points, 144-point k-mesh for the field's response in a reduced basis, 18-point k-mesh for the exact exchange in that response, spin-polarised): 45 min on 32 vCPUs (AMD EPYC).", "PBEsol+U single point, 5 runs (16 atoms, spin-polarised): from 5 s (36 k-points, light settings) to 9 s (150 k-points) on 4 vCPUs (AMD EPYC), summing to 34 s.", "PBEsol+U search for the lowest filling of the orbitals, 2 runs (16 atoms, 18 k-points, spin-polarised, light settings): 3 to 28 s each on 4 vCPUs (AMD EPYC).", "PBEsol+U relaxation (16 atoms, 36 k-points, spin-polarised, 7 steps): 17 s on 4 vCPUs (AMD EPYC).", "PBEsol+U single point with band energies, 3 runs (16 atoms, 150 k-points, spin-polarised): from 10 s (bands at 36 k-points) to 13 s (bands at 66 k-points) on 16 vCPUs (AMD EPYC), summing to 34 s.", "PBEsol+U DFPT Γ-point phonons, permittivity and Born charges with their ground state (16 atoms, 96 k-points, 384-point k-mesh for the field's response in a reduced basis, spin-polarised): 8.4 min on 16 vCPUs (AMD EPYC).", "Together these used 35 vCPU-hours."]}}